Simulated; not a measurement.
{"formula": "CuAu14Zn", "space_group": "Amm2", "property": "electric field gradients and quadrupole couplings", "method": {"name": "r²SCAN", "program": "dft", "known_error": "In our tests on 74 crystals, 83 quadrupole couplings of various elements lay typically 10% from the measured ones, and within 25% four times in five, though small ones can be far off."}, "notes": ["Spin–orbit coupling is left out, which can move the gradients at and beside Au. In our tests it moved some heavy elements' by next to nothing, and Bi's in Bi₂Se₃ by over half."], "caution": "Some of these results are doubtful; see the notes after them.", "values": {"sites": null}, "structure": {"cell": {"a": 9.477, "b": 5.86, "c": 9.811}, "sites": [["Cu", "2a", 0, 0, 0], ["Au", "2b", 0.5, 0, 0.1529], ["Au", "2b", 0.5, 0, 0.6532], ["Au", "4c", 0.2472, 0, 0.8262], ["Au", "4c", 0.2482, 0, 0.3256], ["Au", "4d", 0, 0.2494, 0.2556], ["Au", "4e", 0.5, 0.2498, 0.4057], ["Au", "8f", 0.2337, 0.2498, 0.0727], ["Zn", "2a", 0, 0, 0.5003]], "relaxed_in": "r²SCAN", "starting_structure": "a calculated one from the Alexandria database"}, "ground_state": {"method": "r²SCAN", "program": "dft", "energy_above_hull_meV_per_atom": 20, "magnetic_order": "none"}, "notes_on_the_results": {"notes": ["The gradients are for atoms at rest. Vzz is the tensor's principal value of largest size, in 10²¹ V/m², and η its asymmetry. C_Q is the size of eQVzz/h, for ¹⁹⁷Au, which has spin 3/2 and Q = +547 mb (Stone, IAEA, INDC(NDS)-0833, 2021). A site's number counts its element's sites in the structure's order. None is given as a value, since a gradient at Au didn't settle.", "At Au1, Vzz = +6.20 along a and η = 0.54, so ¹⁹⁷Au has C_Q = 82.1 MHz and its NQR line at 43.0 MHz.", "At Au2, Vzz = +5.78 along a and η = 0.39, so ¹⁹⁷Au has C_Q = 76.4 MHz and its NQR line at 39.2 MHz. A coarser mesh of k-points changes it by 7%.", "The gradient at Au3 didn't settle, since its Vzz of about +2.19 changes by 0.62 on a coarser mesh of k-points.", "At Au4, Vzz = +3.96 along its bonds to Au and Zn and η = 0.22, so ¹⁹⁷Au has C_Q = 52.4 MHz and its NQR line at 26.4 MHz. A coarser mesh of k-points changes it by 13%.", "At Au5, Vzz = +10.6 at 15° to its shortest bond (to Zn) and η = 0.91, so ¹⁹⁷Au has C_Q = 140 MHz and its NQR line at 79.1 MHz. A coarser mesh of k-points changes it by 5%.", "At Au6, Vzz = +2.82 along a and η = 0.34, so ¹⁹⁷Au has C_Q = 37.3 MHz and its NQR line at 19.0 MHz. A coarser mesh of k-points changes it by 11%.", "At Au7, Vzz = +7.43 at 21° to its shortest bond (to Zn) and η = 0.60, so ¹⁹⁷Au has C_Q = 98.2 MHz and its NQR line at 52.0 MHz. A coarser mesh of k-points changes it by 7%.", "By Löwdin's projections, Au1's d orbitals hold 9.78 electrons, and dxy + dx²−y² − (dxz + dyz)/2 − dz² is −0.02, with z along the axis of Vzz; Au5's d orbitals hold 9.78 electrons, and dxy + dx²−y² − (dxz + dyz)/2 − dz² is 0.00, with z along the axis of Vzz; Au7's d orbitals hold 9.78 electrons, and dxy + dx²−y² − (dxz + dyz)/2 − dz² is 0.00, with z along the axis of Vzz. These counts move charge from anions to cations, so they compare only between sites with like neighbours, and to about 0.03 electron. A positive imbalance makes Vzz more positive, but uneven p orbitals, which aren't counted, often outweigh it.", "Vzz at other sites: Cu +1.60 (with η = 0.98, so of unsure sign), Zn −1.65.", "At another element's site that isn't called unsure, a coarser mesh of k-points may change the gradient by up to a quarter, or by 0.04 × 10²¹ V/m² where it is small."]}, "run_times": {"this_property": ["r²SCAN single point with electric field gradients, 2 runs (16 atoms, 800 eV cutoff): 2.2 min (384 k-points) and 5.0 min (847 k-points) on 16 vCPUs (Intel Xeon).", "r²SCAN single point (16 atoms, 864 k-points): 2.4 min on 16 vCPUs (Intel Xeon).", "Together these used 2.6 vCPU-hours."]}}